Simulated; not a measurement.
{"material": "amorphous Ta₂O₅ on Ge₇Sn", "family": "amorphous insulators on silicon, germanium and other cubic channels", "design": {"channel": "Ge7Sn", "host": "Ta", "guest": null, "share": 0.5, "nitrogen": 0}, "what": "one periodic stack of amorphous Ta₂O₅ and Ge₇Sn(001), with two interfaces", "formula": "Sn12Ta36Ge76O106", "method": "A stack is periodic, with two abrupt interfaces on Ge₇Sn(001), and has no native oxide, interlayer, hydrogen or fixed charge. The insulator has just enough extra anions to take the electrons of the faces' cut bonds. The channel is an unstrained, ordered cell of eight atoms, and not a random alloy. The insulator was melted and quenched between the faces by the learned potential PET-MAD, with every mass set to 25 u, under restraints that keep the channel whole, its back bonds free of anions, the anions apart and the film unpolarised. Then r²SCAN relaxed it for up to about eight steps at one k-point, with the channel's inner planes held, and lined up the two sides by the potentials at their atoms. The insulator's edges are medians over 6 cells of the glass alone, which PET-MAD quenched and r²SCAN relaxed. They are from PBE0 with 1/ε∞ of exact exchange, in one snapshot of PET-MAD's zero-point and 300 K vibrations. The channel's edges are HSE06's at r²SCAN's lattice, with the valence edge raised as spin–orbit coupling raises r²SCAN's. The code is our DFT code, but for the channel's lattice and spin–orbit shift and the glass's ε∞, which are VASP's.", "check_against_measurements": {"summary": "This method failed its check, against internal photoemission from one group on 12 channels and photoemission from seven groups on silicon. Between channels, a change in the insulator's conduction edge over the channel's valence edge was 0.68 eV off (root mean square), where 0.5 was allowed and predicting no change gives 0.70. A change of insulator was 0.69 eV off for electrons, against 0.64, and 0.87 for holes, against 0.92. Without silica, both were about twice as far off as predicting no change. Against internal photoemission, the conduction edges of insulators other than silica lay 0.5 eV too low on silicon, on average, and 0.5 eV too high on germanium. Barriers for holes were 0.7 eV too high on average, and Al₂O₃'s and HfO₂'s on silicon 0.9 to 2.3 eV too high. Nine of the alloy channels weren't compared, SiGe among them. The channel's gap, which the barrier for electrons subtracts, is unchecked, as are the density, the permittivity and the bonds.", "properties": {}}, "caveats": ["The potential feels no long-range field, and it sets where the ions near the interface end up, and so the interface's dipole. Melting eight pairs again in r²SCAN moved their mean barriers by up to 0.7 eV, and the standard errors leave that out.", "A stack has a gap if r²SCAN gives it over 0.3 eV at its one k-point. The others are averaged in, and the mean is unsound if they are the majority.", "By our own rule, a cell is partly crystallised if its cations' strongest Bragg peak is over half a perfect crystal's. Glassy ones have 0.15 to 0.4 of it, and some lie between.", "The hybrid's gaps of these glasses can miss those of real films by about 2 eV either way. Silica's is 9.9 eV against a measured 8.9 (Afanas'ev and Stesmans, 2000)."], "caution": "Some of these results are doubtful; see the notes after them.", "this_stack": {"electron_barrier_ev": 2.172, "hole_barrier_ev": 3.488, "r2scan_gap_at_one_k_point_ev": 0.292}, "mean_of_all_stacks": {"electron_barrier_ev": 1.907, "hole_barrier_ev": 3.753, "percent_with_a_gap": 80.0}, "partly_crystallised": false, "strongest_bragg_peak_of_the_cations": 0.247, "mean_atom_of_the_channel_faces": {"bonds_to_insulator_anions": 2.062, "bonds_to_insulator_cations": 0.0, "bonds_along_the_face": 0.0, "share_with_under_four_bonds": 0.0}, "largest_force_left_ev_angstrom": 0.123, "quench_ps": 14.1, "structure_from_learned_potential": {"lattice_angstrom": [[11.592, 0.0, 0.0], [0.0, 11.592, 0.0], [0.0, 0.0, 32.649]], "sites_fractional": [["Ge", 0.9672, 0.9758, 0.4477], ["Ge", 0.2687, 0.2885, 0.4548], ["Ge", 0.9885, 0.4644, 0.4534], ["Ge", 0.2154, 0.7837, 0.4502], ["Ge", 0.5166, 0.9837, 0.4456], ["Ge", 0.7507, 0.2906, 0.4489], ["Ge", 0.42, 0.5151, 0.4694], ["Ge", 0.7747, 0.7787, 0.4347], ["Ge", 0.1329, 0.3805, 0.4034], ["Sn", 0.3687, 0.1232, 0.4081], ["Ge", 0.1085, 0.8884, 0.3979], ["Sn", 0.3633, 0.643, 0.4066], ["Ge", 0.6043, 0.4026, 0.4057], ["Sn", 0.8619, 0.1362, 0.405], ["Ge", 0.6332, 0.8823, 0.3941], ["Sn", 0.8857, 0.6112, 0.4009], ["Ge", 0.0067, 0.2543, 0.3583], ["Ge", 0.2452, 0.0017, 0.3566], ["Ge", 0.0039, 0.7508, 0.3547], ["Ge", 0.2489, 0.5036, 0.3569], ["Ge", 0.5042, 0.2548, 0.3598], ["Ge", 0.7527, 0.0063, 0.3529], ["Ge", 0.5043, 0.7529, 0.3564], ["Ge", 0.7424, 0.491, 0.3561], ["Ge", 0.125, 0.125, 0.3121], ["Ge", 0.375, 0.375, 0.3121], ["Ge", 0.125, 0.625, 0.3121], ["Ge", 0.375, 0.875, 0.3121], ["Ge", 0.625, 0.125, 0.3121], ["Ge", 0.875, 0.375, 0.3121], ["Ge", 0.625, 0.625, 0.3121], ["Ge", 0.875, 0.875, 0.3121], ["Ge", 0.0041, 0.9959, 0.2692], ["Ge", 0.2459, 0.2541, 0.2692], ["Ge", 0.0041, 0.4959, 0.2692], ["Ge", 0.2459, 0.7541, 0.2692], ["Ge", 0.5041, 0.9959, 0.2692], ["Ge", 0.7459, 0.2541, 0.2692], ["Ge", 0.5041, 0.4959, 0.2692], ["Ge", 0.7459, 0.7541, 0.2692], ["Ge", 0.125, 0.375, 0.2234], ["Sn", 0.375, 0.125, 0.2234], ["Ge", 0.125, 0.875, 0.2234], ["Sn", 0.375, 0.625, 0.2234], ["Ge", 0.625, 0.375, 0.2234], ["Sn", 0.875, 0.125, 0.2234], ["Ge", 0.625, 0.875, 0.2234], ["Sn", 0.875, 0.625, 0.2234], ["Ge", 0.0041, 0.2541, 0.1775], ["Ge", 0.2459, 0.9959, 0.1775], ["Ge", 0.0041, 0.7541, 0.1775], ["Ge", 0.2459, 0.4959, 0.1775], ["Ge", 0.5041, 0.2541, 0.1775], ["Ge", 0.7459, 0.9959, 0.1775], ["Ge", 0.5041, 0.7541, 0.1775], ["Ge", 0.7459, 0.4959, 0.1775], ["Ge", 0.125, 0.125, 0.1346], ["Ge", 0.375, 0.375, 0.1346], ["Ge", 0.125, 0.625, 0.1346], ["Ge", 0.375, 0.875, 0.1346], ["Ge", 0.625, 0.125, 0.1346], ["Ge", 0.875, 0.375, 0.1346], ["Ge", 0.625, 0.625, 0.1346], ["Ge", 0.875, 0.875, 0.1346], ["Ge", 0.0107, 0.9896, 0.09], ["Ge", 0.2476, 0.2527, 0.0905], ["Ge", 0.9929, 0.5088, 0.0958], ["Ge", 0.2592, 0.7413, 0.094], ["Ge", 0.4868, 0.0162, 0.0912], ["Ge", 0.7576, 0.2408, 0.0893], ["Ge", 0.5135, 0.4893, 0.0879], ["Ge", 0.738, 0.7588, 0.092], ["Ge", 0.1124, 0.3828, 0.057], ["Sn", 0.3802, 0.1515, 0.0333], ["Ge", 0.1432, 0.8612, 0.0502], ["Sn", 0.3823, 0.6223, 0.0423], ["Ge", 0.6432, 0.3636, 0.0418], ["Sn", 0.8861, 0.1103, 0.0392], ["Ge", 0.6041, 0.8827, 0.0528], ["Sn", 0.8777, 0.6392, 0.0464], ["Ge", 0.9934, 0.2878, 0.0056], ["Ge", 0.2523, 0.9807, 0.0008], ["Ge", 0.0505, 0.7218, 0.0025], ["Ge", 0.2252, 0.4944, 0.0088], ["Ge", 0.5828, 0.2222, 0.9816], ["Ge", 0.7312, 0.9731, 0.0036], ["Ge", 0.4665, 0.8009, 0.0007], ["Ge", 0.7825, 0.4824, 0.0015], ["O", 0.4488, 0.6075, 0.7441], ["Ta", 0.5906, 0.1399, 0.525], ["O", 0.2211, 0.9113, 0.893], ["O", 0.6718, 0.025, 0.548], ["O", 0.532, 0.2408, 0.8635], ["O", 0.8235, 0.2386, 0.7518], ["Ta", 0.71, 0.7252, 0.9383], ["Ta", 0.5257, 0.0795, 0.8405], ["Ta", 0.068, 0.3333, 0.5402], ["O", 0.3706, 0.2897, 0.8149], ["O", 0.0093, 0.5746, 0.8661], ["O", 0.7885, 0.9275, 0.7691], ["O", 0.0692, 0.1731, 0.5537], ["O", 0.6176, 0.554, 0.6762], ["Ta", 0.273, 0.3918, 0.6281], ["O", 0.9889, 0.1542, 0.6715], ["Ta", 0.6726, 0.6347, 0.5186], ["O", 0.808, 0.7183, 0.7227], ["O", 0.6256, 0.7448, 0.8894], ["Ta", 0.0728, 0.0098, 0.5503], ["O", 0.775, 0.3553, 0.8211], ["O", 0.9866, 0.0105, 0.6015], ["O", 0.2834, 0.3883, 0.9762], ["O", 0.7545, 0.9693, 0.6189], ["Ta", 0.6831, 0.5021, 0.8071], ["O", 0.2968, 0.4824, 0.8329], ["O", 0.1447, 0.3871, 0.5859], ["Ta", 0.1361, 0.0276, 0.7884], ["Ta", 0.4548, 0.2759, 0.7652], ["O", 0.8868, 0.0893, 0.8273], ["O", 0.5346, 0.4195, 0.7993], ["O", 0.6013, 0.942, 0.8253], ["Ta", 0.8224, 0.5615, 0.7018], ["O", 0.6257, 0.428, 0.8692], ["O", 0.1611, 0.6478, 0.8133], ["Ta", 0.905, 0.8447, 0.7369], ["O", 0.3822, 0.4763, 0.6654], ["O", 0.229, 0.9842, 0.5585], ["O", 0.6502, 0.2693, 0.9347], ["O", 0.2612, 0.8758, 0.4899], ["O", 0.3391, 0.2206, 0.7317], ["O", 0.7295, 0.4776, 0.5171], ["O", 0.7135, 0.2544, 0.5011], ["Ta", 0.0565, 0.6246, 0.7607], ["O", 0.6773, 0.704, 0.4665], ["O", 0.6204, 0.2563, 0.5669], ["Ta", 0.2399, 0.7888, 0.8469], ["O", 0.7283, 0.5748, 0.9619], ["O", 0.3495, 0.4234, 0.746], ["O", 0.1916, 0.3508, 0.6799], ["O", 0.6888, 0.7909, 0.5437], ["O", 0.362, 0.3442, 0.9007], ["Ta", 0.6969, 0.2795, 0.8789], ["Ta", 0.6443, 0.8866, 0.5854], ["O", 0.6917, 0.1181, 0.8557], ["O", 0.4859, 0.9115, 0.5791], ["O", 0.9486, 0.7284, 0.7933], ["O", 0.8293, 0.8569, 0.85], ["O", 0.1561, 0.4262, 0.908], ["Ta", 0.4451, 0.3922, 0.8557], ["O", 0.9768, 0.555, 0.7135], ["O", 0.0115, 0.2855, 0.8279], ["O", 0.4838, 0.896, 0.4893], ["Ta", 0.5017, 0.6991, 0.8544], ["O", 0.3953, 0.8272, 0.8724], ["O", 0.0171, 0.3153, 0.7356], ["O", 0.6459, 0.7637, 0.626], ["O", 0.1346, 0.6026, 0.9851], ["O", 0.5587, 0.7417, 0.965], ["O", 0.0129, 0.8449, 0.5459], ["Ta", 0.066, 0.9058, 0.9175], ["O", 0.762, 0.8591, 0.9678], ["O", 0.8233, 0.6182, 0.6464], ["O", 0.0125, 0.966, 0.7624], ["O", 0.8998, 0.9265, 0.6868], ["O", 0.8726, 0.8631, 0.4658], ["O", 0.1059, 0.2491, 0.9727], ["Ta", 0.674, 0.6011, 0.6234], ["O", 0.2953, 0.5539, 0.5024], ["O", 0.6014, 0.6064, 0.5723], ["O", 0.3623, 0.0609, 0.8522], ["O", 0.3986, 0.3629, 0.4712], ["Ta", 0.9066, 0.6988, 0.8525], ["O", 0.5256, 0.5704, 0.5016], ["O", 0.3442, 0.7619, 0.5547], ["O", 0.7336, 0.5103, 0.7528], ["O", 0.2315, 0.6632, 0.8906], ["O", 0.162, 0.1727, 0.7655], ["O", 0.7766, 0.1536, 0.668], ["Ta", 0.7466, 0.3591, 0.5545], ["O", 0.0595, 0.8051, 0.8679], ["Ta", 0.8778, 0.2516, 0.6979], ["Ta", 0.7695, 0.9783, 0.8224], ["Ta", 0.8834, 0.0369, 0.6458], ["Ta", 0.2757, 0.6198, 0.5532], ["O", 0.4589, 0.5625, 0.8766], ["Ta", 0.2249, 0.2857, 0.932], ["Ta", 0.194, 0.3212, 0.7359], ["O", 0.5923, 0.6431, 0.8114], ["O", 0.8502, 0.7121, 0.9081], ["O", 0.1599, 0.4623, 0.7673], ["O", 0.4358, 0.0866, 0.5301], ["O", 0.3185, 0.1358, 0.9345], ["O", 0.8546, 0.655, 0.5247], ["O", 0.6358, 0.0789, 0.9833], ["O", 0.9049, 0.3254, 0.5572], ["O", 0.7898, 0.5947, 0.8387], ["O", 0.0352, 0.0198, 0.4937], ["Ta", 0.3074, 0.5719, 0.776], ["O", 0.5225, 0.0164, 0.9019], ["O", 0.352, 0.2718, 0.6165], ["Ta", 0.0071, 0.6996, 0.5243], ["O", 0.963, 0.0248, 0.9077], ["O", 0.0944, 0.7069, 0.4756], ["O", 0.1801, 0.2951, 0.4993], ["O", 0.3307, 0.5233, 0.593], ["O", 0.9529, 0.498, 0.7875], ["O", 0.3715, 0.9046, 0.9717], ["O", 0.0323, 0.4785, 0.5065], ["O", 0.857, 0.2506, 0.8922], ["Ta", 0.3745, 0.924, 0.5327], ["Ta", 0.3666, 0.0013, 0.9064], ["O", 0.0192, 0.7952, 0.9563], ["O", 0.0974, 0.0575, 0.8405], ["O", 0.3646, 0.6995, 0.8144], ["O", 0.8911, 0.3856, 0.9824], ["O", 0.1198, 0.2113, 0.8956], ["O", 0.0416, 0.7603, 0.7272], ["O", 0.7291, 0.4486, 0.6018], ["O", 0.89, 0.3498, 0.4626], ["O", 0.147, 0.9855, 0.9617], ["Ta", 0.9194, 0.3429, 0.7873], ["Ta", 0.9821, 0.162, 0.8698], ["O", 0.8303, 0.3994, 0.6831], ["Ta", 0.1666, 0.5355, 0.8674], ["O", 0.2166, 0.65, 0.7392], ["O", 0.5515, 0.3497, 0.7225], ["O", 0.2315, 0.8965, 0.8024], ["Ta", 0.4868, 0.4908, 0.7064], ["O", 0.116, 0.6372, 0.5632], ["O", 0.6014, 0.0972, 0.4672], ["O", 0.5309, 0.1417, 0.7856]]}, "structure_after_r2scan": {"lattice_angstrom": [[11.592, 0.0, 0.0], [0.0, 11.592, 0.0], [0.0, 0.0, 32.649]], "sites_fractional": [["Ge", 0.9613, 0.9771, 0.4471], ["Ge", 0.2613, 0.2862, 0.4516], ["Ge", 0.9814, 0.4596, 0.447], ["Ge", 0.2101, 0.7933, 0.4461], ["Ge", 0.5115, 0.9824, 0.4437], ["Ge", 0.7342, 0.2946, 0.4444], ["Ge", 0.399, 0.5171, 0.4709], ["Ge", 0.7707, 0.7752, 0.4345], ["Ge", 0.1291, 0.3766, 0.4008], ["Sn", 0.3662, 0.1222, 0.4073], ["Ge", 0.1017, 0.8954, 0.3953], ["Sn", 0.3553, 0.6434, 0.4071], ["Ge", 0.5922, 0.4117, 0.4026], ["Sn", 0.8492, 0.1349, 0.4051], ["Ge", 0.6323, 0.8831, 0.3942], ["Sn", 0.8804, 0.6127, 0.3994], ["Ge", 0.0022, 0.2483, 0.3577], ["Ge", 0.2445, 0.002, 0.3549], ["Ge", 0.0026, 0.7504, 0.3537], ["Ge", 0.2463, 0.5021, 0.356], ["Ge", 0.5037, 0.2546, 0.3585], ["Ge", 0.7505, 0.0035, 0.3515], ["Ge", 0.5026, 0.7503, 0.3568], ["Ge", 0.7399, 0.4892, 0.3544], ["Ge", 0.125, 0.125, 0.3121], ["Ge", 0.375, 0.375, 0.3121], ["Ge", 0.125, 0.625, 0.3121], ["Ge", 0.375, 0.875, 0.3121], ["Ge", 0.625, 0.125, 0.3121], ["Ge", 0.875, 0.375, 0.3121], ["Ge", 0.625, 0.625, 0.3121], ["Ge", 0.875, 0.875, 0.3121], ["Ge", 0.0041, 0.9959, 0.2692], ["Ge", 0.2459, 0.2541, 0.2692], ["Ge", 0.0041, 0.4959, 0.2692], ["Ge", 0.2459, 0.7541, 0.2692], ["Ge", 0.5041, 0.9959, 0.2692], ["Ge", 0.7459, 0.2541, 0.2692], ["Ge", 0.5041, 0.4959, 0.2692], ["Ge", 0.7459, 0.7541, 0.2692], ["Ge", 0.125, 0.375, 0.2234], ["Sn", 0.375, 0.125, 0.2234], ["Ge", 0.125, 0.875, 0.2234], ["Sn", 0.375, 0.625, 0.2234], ["Ge", 0.625, 0.375, 0.2234], ["Sn", 0.875, 0.125, 0.2234], ["Ge", 0.625, 0.875, 0.2234], ["Sn", 0.875, 0.625, 0.2234], ["Ge", 0.0041, 0.2541, 0.1775], ["Ge", 0.2459, 0.9959, 0.1775], ["Ge", 0.0041, 0.7541, 0.1775], ["Ge", 0.2459, 0.4959, 0.1775], ["Ge", 0.5041, 0.2541, 0.1775], ["Ge", 0.7459, 0.9959, 0.1775], ["Ge", 0.5041, 0.7541, 0.1775], ["Ge", 0.7459, 0.4959, 0.1775], ["Ge", 0.125, 0.125, 0.1346], ["Ge", 0.375, 0.375, 0.1346], ["Ge", 0.125, 0.625, 0.1346], ["Ge", 0.375, 0.875, 0.1346], ["Ge", 0.625, 0.125, 0.1346], ["Ge", 0.875, 0.375, 0.1346], ["Ge", 0.625, 0.625, 0.1346], ["Ge", 0.875, 0.875, 0.1346], ["Ge", 0.0104, 0.9895, 0.0898], ["Ge", 0.2483, 0.253, 0.09], ["Ge", 0.9941, 0.5077, 0.0957], ["Ge", 0.2586, 0.741, 0.0938], ["Ge", 0.4886, 0.0149, 0.0907], ["Ge", 0.7568, 0.2403, 0.089], ["Ge", 0.5132, 0.4893, 0.0874], ["Ge", 0.7384, 0.7577, 0.0917], ["Ge", 0.1117, 0.3818, 0.0557], ["Sn", 0.3789, 0.1471, 0.0322], ["Ge", 0.1407, 0.8584, 0.0495], ["Sn", 0.3789, 0.6197, 0.0414], ["Ge", 0.6452, 0.3645, 0.041], ["Sn", 0.8841, 0.1086, 0.0382], ["Ge", 0.6045, 0.8814, 0.0517], ["Sn", 0.8776, 0.6374, 0.0456], ["Ge", 0.9896, 0.2876, 0.0051], ["Ge", 0.2513, 0.9763, 0.0007], ["Ge", 0.0494, 0.7182, 0.0021], ["Ge", 0.2214, 0.494, 0.0071], ["Ge", 0.5815, 0.2204, 0.9842], ["Ge", 0.7273, 0.9737, 0.0022], ["Ge", 0.4671, 0.7966, 0.0004], ["Ge", 0.7845, 0.4807, 0.0007], ["O", 0.4416, 0.6001, 0.7428], ["Ta", 0.584, 0.1397, 0.5225], ["O", 0.2194, 0.9037, 0.892], ["O", 0.6622, 0.0229, 0.5456], ["O", 0.5299, 0.2358, 0.8616], ["O", 0.8155, 0.2329, 0.7528], ["Ta", 0.7055, 0.7213, 0.9383], ["Ta", 0.5216, 0.072, 0.8414], ["Ta", 0.0624, 0.3374, 0.5362], ["O", 0.3634, 0.2821, 0.8138], ["O", 0.0043, 0.5688, 0.865], ["O", 0.7849, 0.9266, 0.7677], ["O", 0.0619, 0.1781, 0.5525], ["O", 0.6087, 0.5461, 0.6744], ["Ta", 0.2564, 0.4007, 0.6266], ["O", 0.9796, 0.1465, 0.6729], ["Ta", 0.6604, 0.6331, 0.5166], ["O", 0.7998, 0.7101, 0.7229], ["O", 0.6243, 0.7348, 0.8881], ["Ta", 0.0637, 0.0175, 0.5499], ["O", 0.7729, 0.3497, 0.8214], ["O", 0.9818, 0.0159, 0.6021], ["O", 0.2771, 0.3883, 0.9734], ["O", 0.7492, 0.9661, 0.6165], ["Ta", 0.6786, 0.4935, 0.8077], ["O", 0.292, 0.4755, 0.8308], ["O", 0.1313, 0.3998, 0.5825], ["Ta", 0.1329, 0.0182, 0.7873], ["Ta", 0.4497, 0.2662, 0.7647], ["O", 0.8825, 0.0895, 0.8252], ["O", 0.53, 0.4088, 0.7978], ["O", 0.5995, 0.9371, 0.8245], ["Ta", 0.8145, 0.5534, 0.7018], ["O", 0.622, 0.4226, 0.8678], ["O", 0.157, 0.6405, 0.8126], ["Ta", 0.899, 0.8354, 0.7365], ["O", 0.3777, 0.467, 0.6641], ["O", 0.219, 0.9843, 0.5557], ["O", 0.6396, 0.2702, 0.9352], ["O", 0.258, 0.8925, 0.4834], ["O", 0.3333, 0.2145, 0.7303], ["O", 0.7186, 0.4771, 0.5131], ["O", 0.7036, 0.2567, 0.4972], ["Ta", 0.0503, 0.6177, 0.7598], ["O", 0.6649, 0.7065, 0.4645], ["O", 0.6158, 0.2555, 0.5642], ["Ta", 0.2366, 0.7816, 0.8468], ["O", 0.7264, 0.5706, 0.9606], ["O", 0.3434, 0.4158, 0.7449], ["O", 0.1834, 0.3455, 0.6787], ["O", 0.6792, 0.7901, 0.5422], ["O", 0.3562, 0.3355, 0.8986], ["Ta", 0.692, 0.2736, 0.8803], ["Ta", 0.6351, 0.8843, 0.584], ["O", 0.6883, 0.1121, 0.8564], ["O", 0.4762, 0.9072, 0.5761], ["O", 0.9462, 0.7215, 0.7921], ["O", 0.8304, 0.8539, 0.8476], ["O", 0.1505, 0.4152, 0.9055], ["Ta", 0.4393, 0.3849, 0.8544], ["O", 0.969, 0.5476, 0.7127], ["O", 0.0118, 0.2806, 0.8283], ["O", 0.4782, 0.8941, 0.4871], ["Ta", 0.4971, 0.6896, 0.8548], ["O", 0.3925, 0.8182, 0.8721], ["O", 0.0106, 0.3072, 0.7357], ["O", 0.6378, 0.7602, 0.6242], ["O", 0.1309, 0.5999, 0.9824], ["O", 0.5519, 0.7369, 0.9623], ["O", 0.9839, 0.8637, 0.5437], ["Ta", 0.0642, 0.9006, 0.9172], ["O", 0.7553, 0.8579, 0.9662], ["O", 0.8157, 0.612, 0.6466], ["O", 0.0114, 0.9543, 0.7607], ["O", 0.8917, 0.9147, 0.6857], ["O", 0.8839, 0.8472, 0.4665], ["O", 0.0983, 0.2455, 0.9706], ["Ta", 0.6676, 0.5975, 0.6227], ["O", 0.2814, 0.5426, 0.5069], ["O", 0.5958, 0.6035, 0.5709], ["O", 0.3592, 0.0523, 0.8531], ["O", 0.3903, 0.3636, 0.4667], ["Ta", 0.9032, 0.6948, 0.8527], ["O", 0.5143, 0.5708, 0.4991], ["O", 0.323, 0.7642, 0.5481], ["O", 0.7265, 0.5007, 0.7526], ["O", 0.2275, 0.6531, 0.8894], ["O", 0.1563, 0.1636, 0.764], ["O", 0.7679, 0.1456, 0.6687], ["Ta", 0.7398, 0.3596, 0.5509], ["O", 0.0576, 0.7988, 0.8672], ["Ta", 0.8681, 0.2444, 0.6989], ["Ta", 0.7668, 0.9755, 0.8214], ["Ta", 0.8759, 0.0305, 0.6462], ["Ta", 0.2451, 0.628, 0.5528], ["O", 0.4523, 0.5528, 0.8765], ["Ta", 0.22, 0.279, 0.932], ["Ta", 0.1888, 0.3139, 0.7348], ["O", 0.5841, 0.632, 0.811], ["O", 0.8466, 0.7097, 0.907], ["O", 0.1542, 0.4567, 0.7651], ["O", 0.4281, 0.0874, 0.5266], ["O", 0.3179, 0.1319, 0.9344], ["O", 0.8416, 0.6554, 0.5179], ["O", 0.6352, 0.078, 0.9791], ["O", 0.8975, 0.3252, 0.5507], ["O", 0.7869, 0.5927, 0.836], ["O", 0.0325, 0.0265, 0.4917], ["Ta", 0.3025, 0.5661, 0.7752], ["O", 0.519, 0.0083, 0.9018], ["O", 0.3376, 0.2911, 0.607], ["Ta", 0.9828, 0.7277, 0.5158], ["O", 0.9589, 0.0175, 0.9065], ["O", 0.0933, 0.7177, 0.4726], ["O", 0.1748, 0.2873, 0.4966], ["O", 0.2938, 0.551, 0.599], ["O", 0.9492, 0.4896, 0.7869], ["O", 0.37, 0.9007, 0.9706], ["O", 0.0256, 0.4671, 0.4996], ["O", 0.8529, 0.2426, 0.8916], ["Ta", 0.3656, 0.9267, 0.5293], ["Ta", 0.3632, 0.9941, 0.9081], ["O", 0.0156, 0.7916, 0.9555], ["O", 0.0899, 0.0483, 0.8389], ["O", 0.3608, 0.6924, 0.8141], ["O", 0.8907, 0.3847, 0.9797], ["O", 0.1195, 0.1997, 0.8943], ["O", 0.0327, 0.7495, 0.7242], ["O", 0.7265, 0.45, 0.5983], ["O", 0.8782, 0.3483, 0.4531], ["O", 0.1495, 0.9811, 0.9598], ["Ta", 0.9165, 0.3347, 0.7879], ["Ta", 0.9796, 0.155, 0.8695], ["O", 0.8237, 0.3918, 0.6821], ["Ta", 0.1608, 0.527, 0.8659], ["O", 0.2107, 0.6449, 0.7388], ["O", 0.544, 0.339, 0.7209], ["O", 0.228, 0.8873, 0.802], ["Ta", 0.4798, 0.4809, 0.7058], ["O", 0.0848, 0.654, 0.5548], ["O", 0.5959, 0.0967, 0.465], ["O", 0.5232, 0.1316, 0.7855]]}, "definitions": "The barrier for holes is the channel's valence edge less the insulator's, and that for electrons is the insulator's conduction edge less the channel's. By our own rule, the glass's valence edge passes over one filled level for every 20 anions, which in oxides usually puts it 0.2 to 0.7 eV under the highest, and with nitrogen can put it further. Its conduction edge passes over up to as many empty levels that are spread over fewer than ten atoms.", "notes_on_the_results": {"caveats": ["The channel has next to no gap in this calculation, and any that the real one has would lower the barrier for electrons."]}, "run_times": ["r²SCAN and HSE06 on the channel's crystal in our DFT code (8 atoms): 55 s on 16 vCPUs (Intel Xeon).", "melt, quench and vibrations of the glass with PET-MAD, 6 runs (98 atoms): 900 to 1,981 s each on 4 vCPUs (AMD EPYC, Intel Xeon).", "r²SCAN relaxation of the glass in our DFT code, 6 runs (98 atoms): 135 to 507 s each on 16 vCPUs (AMD EPYC, Intel Xeon).", "levels of the glass in our DFT code, once with HSE06 and twice with dielectric-dependent PBE0, 6 runs (98 atoms): 205 to 414 s each on 16 vCPUs (AMD EPYC).", "melt and quench of the insulator on the channel with PET-MAD, 10 runs (230 atoms): 787 to 1,562 s each on 16 vCPUs (AMD EPYC, Intel Xeon).", "r²SCAN relaxation of the stack in our DFT code, 10 runs (230 atoms): 326 to 1,009 s each on 16 vCPUs (AMD EPYC, Intel Xeon)."]}